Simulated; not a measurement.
{"fragment": "AlH(N(CH3)2)", "formula": "AlC2H7N", "face": "W(110)", "about": "Part of a network of reactions for the thermal atomic layer deposition of W on itself. The slab was cut from the crystal at rev-vdW-DF2's lattice (a = 3.172 Å), and is 6.7 Å thick, with its lowest 50% of atoms held. In rev-vdW-DF2's tests of this slab with Cl, CO and an adatom, a finer k-mesh than the energies' moved an energy of adsorption by up to 0.04 eV (2.1%), a wider cell (where the site was the same) by 0.010 eV (0.5%), and more held layers by 0.02 eV (0.8%), where the percentages are of those energies' mean size.", "method": "Plane-wave PAW DFT. rev-vdW-DF2 made the structures and vibrations, from starts that learned potentials proposed, and r²SCAN+rVV10, optB88-vdW and RPBE are single points on those structures. optB88-vdW is close kin to rev-vdW-DF2, so their agreement shows little, and RPBE has no dispersion, so it binds large fragments too weakly. A star marks what is adsorbed. Each fragment is alone in its cell on a clean face, where a film that grows is crowded and rough. Energies are electronic, with no zero-point energy unless they say so. The slab is W64, with its lowest 32 atoms held, in a cell of 1.14 nm² by 25 Å, with a dipole correction. Its k-mesh is 3×3 for structures and 3×3 for energies, which are extrapolated from a Gaussian smearing of 0.2 eV. Each energy had a search for lower electronic states. rev-vdW-DF2's also tested for a magnet, and the other methods have spin only where it found one. Free molecules and solids were relaxed in rev-vdW-DF2 too, in cells and meshes of their own, and each method has one cutoff for them and the slab. Atoms count as bonded within 1.22 times the sum of their covalent radii plus 0.1 Å, and hollows of different stacking aren't told apart. Wavenumbers are with the slab held still, so by the reduced mass the stretch of a bond to one of its atoms is too low, by up to about half where that atom is much the lighter.", "search": "The learned potential PET-MAD relaxed 112 starts, which were made by docking it at random sites. It then tried 64 changes to the lowest. Another learned potential relaxed 144 more starts. DFT relaxed 5 of the proposed structures.", "known_errors": ["Against 9 binding energies of H, O and small molecules on Ru, Rh and Ir, derived from measurements, the mean absolute error was 0.33 eV (29% of the mean size) in rev-vdW-DF2, 0.49 (43%) in r²SCAN+rVV10, 0.33 (29%) in optB88-vdW and 0.29 (25%) in RPBE. In rev-vdW-DF2, all of them were too strong. RPBE's error is mostly that of NH₃ and two alkanes, which it binds too weakly or not at all. In rev-vdW-DF2, 7 differences between them of over 0.2 eV (0.61 on average) were 25% off, and 100% had the right sign. So rev-vdW-DF2 missed our pass mark (0.2 eV and 25%, with differences under 50% off and 85% right in sign). Trends between faces are barely tested. No measured case had a halogen, a precursor or a large ligand, or was on Mo or a compound.", "In all 26 whole reactions that were checked against tabulated enthalpies (of metal halides, carbonyls and RuO₄), all four methods put the way from the gaseous precursor to the film too far uphill, by a mean 1.6 to 1.9 eV a molecule (47% to 57% of the mean size). Their spread doesn't show this error, and how it's shared among the steps is unknown.", "A random 75 early fragments were searched again, about three times as hard and from another seed. In rev-vdW-DF2 that found a state over 0.1 eV lower (3% of a mean formation energy) in 6 of them, by at most 0.8 eV. The larger ones among them had had about 50 to 65 starts on PET-MAD, where later ones have 112."], "first_starts_that_became_something_else_on_PET-MAD": {"Al(N(CH3)2)* + H*": 31, "Al* + N(CH3)2* + H*": 1}, "formation_energy_eV": {"reaction": "Al(solid) + 2 CH4(g) + NH3(g) → AlH(N(CH3)2)* + 2 H2(g)", "rev-vdW-DF2": -0.55, "r²SCAN+rVV10": -0.56, "optB88-vdW": -0.65, "RPBE": 0.93, "range": "1.58 eV, 235% of their mean size (0.10 eV without RPBE)", "signs": "differ, but only by RPBE's"}, "in_rev-vdW-DF2": {"bonded": "Al to 3 W; N to 1 W; H to 1 W", "bonds_to_the_slab_Å": {"Al1–W(s)": [2.56, 2.68, 2.77], "N6–W(s)": [2.33], "H11–W(s)": [1.85]}, "own_bonds_Å": {"Al1–N6": 1.91, "C2–N6": 1.48, "N6–C7": 1.48, "Al1–H11": 1.83}, "bader_charge_e": 0.11, "bader_charges_e": {"Al1": 1.43, "C2": 0.29, "N6": -1.34, "C7": 0.3}, "work_function_eV": {"clean": 5.02, "with_it": 4.23}, "d_band_centre_of_the_bonded_atoms_when_clean_eV": 0.0, "largest_move_of_a_slab_atom_Å": 0.12, "wavenumbers_cm-1": "76 116 140 177 202 261 278 283 297 351 422 547 561 905 966 1006 1064 1096 1116 1196 1371 1397 1402 1415 1419 1433 1439 2856 2875 2919 2938 2953 2971", "poses_and_their_eV_above_it_on_the_structures_mesh": [["Al to 3 W; N to 1 W; H to 1 W", 0.0], ["Al to 4 W; N to 1 W; H to 1 W", 0.02], ["Al to 4 W; H to 1 W", 0.14], ["Al to 3 W; H to 1 W", 0.25]], "structure_Å": "Al1 0.00 0.00 2.07; C2 -1.24 -2.46 3.06; H3 -0.35 -2.95 2.61; H4 -1.06 -2.35 4.14; H5 -2.11 -3.12 2.92; N6 -1.48 -1.15 2.43; C7 -2.65 -0.54 3.10; H8 -2.80 0.50 2.75; H9 -2.50 -0.53 4.19; H10 -3.57 -1.10 2.87; H11 1.24 -1.33 1.92; W(s) -1.53 -1.20 0.10; W(s) 1.30 -1.22 0.07; W(s) 0.35 1.46 0.00"}, "run_times": ["a search for a fragment's poses with the learned potential PET-MAD (75 atoms): 267 s on 16 vCPUs (Intel Xeon).", "relaxations with a learned potential, and not DFT (75 atoms): 17 s on one shared H100.", "rev-vdW-DF2 relaxation of a slab, 6 runs (64 to 75 atoms): 78 to 568 s each on 16 vCPUs (AMD EPYC, Intel Xeon).", "rev-vdW-DF2 single point on a slab, with a search for lower electronic states, 4 runs (64 to 75 atoms): 122 to 371 s each on 16 vCPUs (AMD EPYC, Intel Xeon).", "r²SCAN+rVV10 single point on a slab, with a search for lower electronic states, 2 runs (64 to 75 atoms): 151 to 641 s each on 16 vCPUs (AMD EPYC, Intel Xeon).", "optB88-vdW single point on a slab, with a search for lower electronic states, 2 runs (64 to 75 atoms): 45 to 104 s each on 16 vCPUs (AMD EPYC, Intel Xeon).", "RPBE single point on a slab, with a search for lower electronic states, 2 runs (64 to 75 atoms): 29 to 50 s each on 16 vCPUs (AMD EPYC).", "rev-vdW-DF2 force constants of an adsorbate by finite differences in the DFT code, 2 runs (75 atoms): 838 to 889 s each on 16 vCPUs (AMD EPYC)."]}